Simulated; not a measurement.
{"formula": "MgAs4", "space_group": "P4_12_12", "property": "point defect", "of": {"defect": "N on As's site", "site": ["As", "8b", 0.0205, 0.9007, 0.1251]}, "method": {"name": "HSE06 supercell at one k-point, with the atoms held where r²SCAN left them after a search in PBEsol, and corrected for its size", "program": "VASP 6.6.1, with our DFT code for the band gap and the permittivities, and pydefect 0.10.1 for the correction"}, "notes": ["An electron that might trap itself beside it wasn't sought. Only the nearest neighbours are listed, so longer bonds may be left out.", "The remaining notes are on the crystal's structure and ground state.", "The gap in r²SCAN is typically 20 to 30% too narrow, by our tests."], "values": {"host_band_gap_eV": 1.47, "stable_charges": [0], "transition_levels": []}, "structure": {"cell": {"a": 5.435, "c": 15.895}, "sites": [["Mg", "4a", 0.1974, 0.1974, 0], ["As", "8b", 0.0205, 0.9007, 0.1251], ["As", "8b", 0.0692, 0.676, 0.7975]], "relaxed_in": "r²SCAN", "starting_structure": "a measured one from the Crystallography Open Database"}, "ground_state": {"method": "r²SCAN", "program": "our DFT code", "energy_above_hull_meV_per_atom": 0, "magnetic_order": "none"}, "notes_on_the_results": {"notes": ["Charges from +2 to −2 were calculated, in a supercell of 80 atoms whose images lie 10.9 Å apart. There, at one mean-value k-point, away from Γ, VASP relaxed 17 defect structures with PBEsol, and then, with r²SCAN, the best at each charge that the defect held. A relaxation stops, often at its first step in the second functional, once it is predicted to gain under 4 meV more in the first or 8 meV in the second, and that gain is counted. One that runs out of steps may have up to 50 meV left. The size correction (after Kumagai and Oba) uses a static permittivity of 12.5 to 15.4 by axis. Of two sites it is on the one that is lowest at a charge of 0, by 0.82 eV in PBEsol. Its other charges were started only there, and on another site its levels may differ.", "VASP then ran HSE06 on two of the defect's structures and on the perfect cell, with the atoms held. Those are the states that were stable in r²SCAN or might become so, and the hybrid hasn't tested any other charge. The valence-band top is the perfect cell's highest level, moved by r²SCAN's step from its k-point to the true top, and the gap of 1.5 eV is HSE06's by our DFT code.", "The defect is neutral at every Fermi level, with no level found in the gap. No positive state was found to be stable in the gap. No negative state was found to be stable in the gap (though the crossing (0/−2) lies only 0.12 eV inside the conduction band).", "Counting from the valence-band top, the study from r²SCAN's energies, in the same gap, has no level in the gap.", "At a charge of 0, it has 2 As at 1.94 Å and 2 Mg at 2.26 to 2.32 Å, where As had 2 As at 2.43 Å and 2 Mg at 2.74 Å, and lies 0.3 Å off the site."], "on_the_method": {"known_error": "This sort of defect wasn't checked systematically, but donors' levels deeper than 0.1 eV were 0.3 eV from measured ones on average, and anion vacancies' 0.5 eV."}}, "run_times": {"this_property": ["Our DFT code, r²SCAN single point (20 atoms, 18 k-points): 17 s on 4 vCPUs (Intel Xeon).", "Our DFT code, HSE06 single point with band energies (20 atoms, 36 k-points, bands at 3 k-points): 4.5 min on 16 vCPUs (Intel Xeon).", "Our DFT code, r²SCAN single point with band energies (20 atoms, 36 k-points, bands at 4 k-points): 36 s on 4 vCPUs (Intel Xeon).", "Our DFT code, r²SCAN DFPT Γ-point phonons, permittivity and Born charges with their ground state (20 atoms, 50 k-points, further k-points of its own for the field's response): 3.2 min on 16 vCPUs (AMD EPYC).", "pydefect, finite-size charge corrections, 15 runs: 2 to 3 s each on 4 vCPUs (AMD EPYC), summing to 31 s.", "Its runs, timed or not, include those on the perfect crystal, and the semilocal search for the defect's structures."]}}